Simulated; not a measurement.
{"formula": "CaTiW(PO4)3", "space_group": "Cc", "property": "orbital make-up of the electronic states", "method": {"name": "r²SCAN+U (U = 1.4 eV on Ti and 3 eV on W), with Löwdin's projections of the states", "program": "our DFT code", "known_error": "In our tests on eleven compounds of Cr to Ni, VASP's U, which acts on other orbitals than our DFT code's, gave the d states 1 to 9 points more of the valence edge, in one made the lowest empty state another band's, and moved the d states' centre up by up to 0.4 eV and the anion's p down by up to 0.6 in the five where those were compared, while another choice of orbitals often changes a share by 10 to 60% of itself."}, "notes": ["Our DFT code projects the states on free atoms' orbitals, made orthogonal by Löwdin's method, and our own script averages over energy, so counts and shares are approximate.", "A shell's centre is the mean energy of the middle 80% of its filled states, over all its element's atoms, and its marks are the means around their 10% and 90% points. Its count includes its share of the bonds, so a formally empty shell has one too.", "What a shell has below the lowest energy that is counted, as in the 2s bands of N, O and F, is left out, so its count can be short.", "Energies are from the valence-band top, and states are counted down to −12 eV. A shell may have gaps between its marks, so its centre is a mean and needn't be a level. Weight in a distant band can pull a mark far out, and the centre too.", "The U lowers the filled states of the shell that it acts on and raises the empty ones, so these figures depend on its size.", "The shares of the highest filled and the lowest empty state are means over any states that are degenerate with them. Those within 0.3 eV can differ, since a flatter band nearby can outweigh that state.", "The rest of the states lies in shells that aren't named, such as most elements' outer s, or in no orbital, as between the atoms. Most metals' empty p shells aren't projected on, so their neighbours' counts and shares take in part of that weight.", "The empty d shell of Ca is projected on for the shares, and not for the counts.", "The d shell of Ca is wide enough to take in part of the neighbours' states, so its weight in the filled states can be too high.", "These states are calculated without spin–orbit coupling, which would split W 5d.", "The remaining notes are on the crystal's structure and ground state.", "The gap in r²SCAN+U may be too narrow, but a U on Mo or W can also open a gap in a crystal that is really a metal.", "The magnetic orders were compared without spin–orbit coupling, which is strong on W, and can change which is lowest.", "r²SCAN+U can choose the wrong magnetic order, or give one to a crystal that really has none.", "A U can give moments to a compound with one d electron that really has none, as it does the metal SrVO₃, and VO₂, whose ions really pair.", "With a U, an order of the d orbitals can distort a crystal far more than it really does."], "caution": "The crystal's structure or ground state is in some doubt; see the notes after the results.", "structure": {"cell": {"a": 15.053, "b": 8.765, "c": 8.854, "beta": 124.63}, "sites": [["Ca", "4a", 0, 0.2485, 0], ["Ti", "4a", 0.1433, 0.2498, 0.4282], ["W", "4a", 0.3526, 0.2509, 0.0554], ["P", "4a", 0.1001, 0.3974, 0.7359], ["P", "4a", 0.2472, 0.0411, 0.2368], ["P", "4a", 0.3925, 0.3969, 0.7395], ["O", "4a", 0.0095, 0.3211, 0.7445], ["O", "4a", 0.09, 0.3532, 0.5621], ["O", "4a", 0.0896, 0.4291, 0.2385], ["O", "4a", 0.1665, 0.1447, 0.2403], ["O", "4a", 0.1863, 0.0536, 0.5635], ["O", "4a", 0.2057, 0.3424, 0.9113], ["O", "4a", 0.288, 0.3462, 0.5667], ["O", "4a", 0.3168, 0.0521, 0.9122], ["O", "4a", 0.3305, 0.1484, 0.2365], ["O", "4a", 0.4011, 0.3578, 0.9175], ["O", "4a", 0.4043, 0.4272, 0.2475], ["O", "4a", 0.4857, 0.3254, 0.7409]], "relaxed_in": "r²SCAN+U (U = 1.4 eV on Ti and 3 eV on W)", "starting_structure": "a calculated one from the Alexandria database"}, "values": {"filled_shells": {"Ti 3d": {"electrons_per_atom": 2.1, "centre_eV": -3.49, "lower_mark_eV": -8.4, "upper_mark_eV": 0.0}, "W 5d": {"electrons_per_atom": 3.5, "centre_eV": -5.06, "lower_mark_eV": -9.8, "upper_mark_eV": -1.1}, "P 3p": {"electrons_per_atom": 1.0, "centre_eV": -7.75, "lower_mark_eV": -9.0, "upper_mark_eV": -5.0}, "O 2p": {"electrons_per_atom": 5.1, "centre_eV": -5.53, "lower_mark_eV": -9.1, "upper_mark_eV": -3.2}}, "shares_within_0.3_eV_of_the_valence_band_top_percent": {"Ti 3d": 83, "O 2p": 11, "P 3p": 1, "Ca 3d": 1, "W 5d": 1, "the rest": 4}, "shares_within_0.3_eV_of_the_conduction_band_bottom_percent": {"W 5d": 74, "O 2p": 19, "P 3p": 2, "Ti 3d": 1, "Ca 3d": 1, "the rest": 4}, "shares_of_the_highest_filled_state_percent": {"Ti 3d": 83, "O 2p": 12, "P 3p": 1, "the rest": 3}, "shares_of_the_lowest_empty_state_percent": {"W 5d": 74, "O 2p": 16, "P 3p": 4, "Ti 3d": 1, "the rest": 4}, "other_spins_edge_below_the_valence_band_top_eV": 0.97, "other_spins_edge_above_the_conduction_band_bottom_eV": 0.8, "top_and_bottom_have_opposite_spins": true}, "ground_state": {"method": "r²SCAN+U", "program": "our DFT code", "energy_above_hull_meV_per_atom": 14, "magnetic_order": "ferrimagnetic", "kind_of_order_is_decided_in_this_method": false}, "notes_on_the_results": {"notes": ["The remaining notes are on the crystal's structure and ground state.", "The crystal's relaxation began in space group R3c with 36 atoms in the primitive cell, and didn't keep that symmetry.", "The lowest calculated mixture of competing phases rests on the fitted energy of W, with which that metal's compounds are usually off by 0.1 eV for each of its atoms, and seldom by over 0.3. Alloys and other metal-rich compounds of W are left out in r²SCAN+U, and one of them might lower the mixture.", "The magnetic order is undecided, since the lowest states are too close to rank with confidence.", "The gap depends on the order: in r²SCAN+U and on the same k-points, another state, with opposed spins and no net moment, has a gap that is 0.08 eV wider.", "The electrons with a U may settle in several states, and this is the lowest that a search found in this cell."]}, "run_times": {"this_property": ["Our DFT code, r²SCAN+U single point with density of states, 2 runs (36 atoms, 4×4×4 k-mesh, 8×8×8 k-mesh for the density of states, spin-polarised): 12 to 13 min each on 16 vCPUs (AMD EPYC).", "Of these, the runs added for the analysis of the shells (methods run: r²SCAN+U) used 3.4 vCPU-hours.", "Of these, the runs added for the analysis of the band edges (methods run: r²SCAN+U) used 3.2 vCPU-hours.", "A calculation may also rest on runs that weren't added for it."]}}